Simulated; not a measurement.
{"formula": "LaSAt", "space_group": "R-3m", "property": "spin–orbit splittings at the band edges", "method": {"name": "r²SCAN with spin–orbit coupling", "program": "dft", "known_error": "In our tests on 11 semiconductors with no atom heavier than tellurium, r²SCAN's split-off energies were typically 5% under the measured ones (in Carrier and Wei, arXiv:cond-mat/0403409), while its gaps are usually too narrow, and its spin splittings have had only one test against measurement (Sakano et al., arXiv:1205.3005)."}, "notes": ["The bands, and so the gap, were made self-consistent with spin–orbit coupling, with no atom moved.", "The crystal has an inversion, which with time reversal keeps every level twofold, so no band's spins are split.", "Coordinates of k are in the reciprocal axes of the conventional cell.", "The remaining notes are on the crystal's structure and ground state.", "Nearly all the compounds of At from which the hull is built are copies of like elements' compounds, so a missing competing phase is likelier than usual.", "Spin–orbit coupling, left out unless a result names it, is strong in At. In our r²SCAN tests it raised four astatides' formation energies by 0.2 eV per At atom, lowered KAtF₄'s by as much, and narrowed the astatides' gaps by up to 0.9 eV.", "The gap in r²SCAN+rVV10 is typically 20 to 30% too narrow, by our tests.", "With spin–orbit coupling a gap in r²SCAN+rVV10 is usually too narrow, so it needn't be nearer the real one than the gap without."], "structure": {"cell": {"a": 4.731, "c": 33.71}, "sites": [["La", "6c", 0, 0, 0.1127], ["S", "6c", 0, 0, 0.1983], ["At", "6c", 0, 0, 0.3828]], "relaxed_in": "r²SCAN+rVV10", "starting_structure": "a guess, made by putting other elements into another crystal's structure, with its cell estimated from like compounds, by learned potentials and a fit to DFT's volumes"}, "values": {"r²SCAN_gap_without_the_coupling_eV": 2.56, "r²SCAN_gap_with_the_coupling_eV": 2.12, "valence_top_at": "Γ", "conduction_bottom_at": "near k = (0.33, 0.32, 0.1)", "valence_spin_splitting_meV": 0, "valence_spin_splitting_coefficient_α_eV_Å": 0, "conduction_spin_splitting_meV": 0, "conduction_spin_splitting_coefficient_α_eV_Å": 0}, "ground_state": {"method": "r²SCAN+rVV10", "program": "dft", "energy_above_hull_meV_per_atom": 0, "magnetic_order": "none"}, "notes_on_the_results": {"notes": ["Without the coupling, neither edge is a threefold level that lies clear of the other bands, so no split-off energy is given."]}, "run_times": {"this_property": ["r²SCAN single point, 2 runs (6 atoms): 8 s (49 k-points) and 23 s (242 k-points) on 4 vCPUs (Intel Xeon).", "r²SCAN single point with band energies, 2 runs (6 atoms, 49 k-points): 14 s (bands at 25 k-points) and 23 s (bands at 57 k-points) on 4 vCPUs (Intel Xeon).", "r²SCAN+SOC single point with band energies (6 atoms, 49 k-points, with a search for the band edges over many further k-points): 95 s on 16 vCPUs (Intel Xeon).", "Together these used 30 vCPU-minutes."]}}